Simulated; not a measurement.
{"material": "amorphous SiO₂/largely crystalline HfO₂ with an oxide layer of 75% Tc and 25% Nb", "family": "dipole layers between amorphous silica and largely crystalline hafnia", "design": {"dopant": "Nb", "codopant": "Tc", "share": 75}, "added_cations_1e14_per_cm2": {"Nb": 1.81, "Tc": 5.44}, "method": "Learned potentials made this structure. NEP89 quenched the two films, and PET-MAD relaxed them, and then, with every mass set to 25 u, melted the middle of the stack at 5000 K, held it at 3200 K for 4.5 ps, cooled it to 1400 K in 9 ps and then to 100 K, and relaxed it. r²SCAN at 500 eV (PAW, Γ point, dipole correction) then relaxed it for up to 12 steps, towards 0.12 eV/Å. Atoms tagged 0 stayed where the potentials put them, and those tagged 2 moved as one body. The undoped stacks' and crystalline oxides' values were calculated beforehand in the DFT code, with the same PAW files. A threshold shift is the vacuum step of a blank, which is the same stack with a layer of HfO₂, less this stack's. In trials with Tc alone, no chain of bonds joined the silica to the hafnia in 8 of 11 cells. The shift of such a cell is that of two separate faces with the oxide between them, and not of a bonded gate stack.", "check_against_measurements": "This method missed its check: for six elements, differences between mean shifts were 0.32 V off, where 0.25 was allowed and predicting no change gives 0.44. That supports a large change's direction, and not its size. The other quantities are unchecked. No measured shift was compared for Nb. No measured shift was compared for Tc.", "limits": "There is no silicon channel, gate metal or fixed charge, and the layer was put at the interface by hand. The potentials have no explicit long-range electrostatics. PET-MAD's energies favour large dipoles more than r²SCAN's do, so it probably exaggerates differences between layers. The slab's free faces can set its gap. The melt's height is fixed by an assumed volume for each oxide, which the added thickness mostly repeats.", "note": "This is one small glass. Its step scatters from glass to glass by 0.6 to 1.2 V, depending on the layer, so only the mean of many is a prediction. A state's shares are as the DFT code divides it among the atoms, and another division would give other shares.", "zero_of_the_shifts": "The blank only adds HfO₂ to HfO₂, which should shift nothing, yet its vacuum step lies 0.26 ± 0.05 V from that of the stack with no layer, for an unknown cause. So the zero of these shifts is unsure by about that much, and those from the blank were mostly more negative than the measured ones.", "r2SCAN": {"vacuum_step_hafnia_less_silica_eV": 2.067, "slab_gap_eV": 1.159, "highest_filled_state_shares": {"O": 0.96, "Si": 0.0, "Hf": 0.04, "Nb": 0.0, "Tc": 0.0}, "lowest_empty_state_shares": {"O": 0.56, "Si": 0.44, "Hf": 0.0, "Nb": 0.0, "Tc": 0.0}, "threshold_shift_V": -3.626, "largest_force_left_eV_per_angstrom": 0.356, "dopants": {"Nb": {"effective_coordination_number": 5.05, "oxygen_bond_angstrom": 1.955, "share_of_its_oxygens_on_Si": 0.0, "share_of_its_oxygens_on_Hf": 0.8}, "Tc": {"effective_coordination_number": 3.92, "oxygen_bond_angstrom": 1.729, "share_of_its_oxygens_on_Si": 0.04, "share_of_its_oxygens_on_Hf": 0.38}}, "Si_O_Si_bridges": 47, "oxygens_on_one_Si": 1, "O_O_bonds": 0}, "structure_from_the_learned_potentials": {"cell_angstrom": [10.5, 10.5, 32.0], "elements": "O O Si O O O O Si Si O O Si O O O Si O O Si Si Si O O Si O O O Si O O Si Si O O O O O Si Si O O O Si Si O O Si O O Si O O O O O O O O O Si O Si Si O O O O Si Si O O Si O Hf O Hf O Hf Hf O O Hf Hf O O O O Hf O O O O O O O Hf O Hf O Hf O Hf O O Hf O O Hf O O O Hf O Hf O O O O O Hf O O O Hf O O O O Hf Hf O Hf Hf Hf O O O Hf O O O O O Hf O Nb O O O Tc Nb Tc Tc O O O O Tc O O O O O O O O O O O Tc O O Tc O O O O O", "tags": "0111010001010011100100100000110011000100101011101110101000011010111101111122111211212222112221121111121221112222222211111211121212211212222112221111111111111111111111111111111111", "positions_angstrom": [[2.293, 9.936, 7.287], [7.748, 0.537, 10.176], [4.983, 7.94, 13.274], [3.047, 5.557, 10.739], [10.026, 10.475, 7.493], [9.294, 7.015, 12.239], [7.614, 9.796, 6.184], [3.198, 8.731, 6.693], [0.568, 2.601, 8.76], [4.008, 1.47, 12.689], [9.346, 1.275, 5.396], [3.963, 0.114, 11.771], [1.461, 1.271, 8.768], [9.196, 4.045, 5.527], [5.75, 3.326, 12.24], [6.95, 5.73, 9.615], [6.548, 7.5, 12.875], [6.15, 9.936, 8.339], [1.002, 10.329, 8.187], [7.211, 3.717, 11.744], [3.392, 6.002, 7.569], [3.493, 7.612, 7.846], [7.63, 5.076, 12.5], [0.441, 7.893, 5.893], [5.853, 1.203, 6.378], [0.282, 7.858, 7.534], [1.754, 5.787, 7.636], [6.083, 5.442, 6.835], [7.389, 6.894, 10.548], [5.033, 0.325, 10.557], [0.398, 6.431, 8.345], [9.341, 2.633, 6.316], [7.04, 4.256, 10.122], [3.717, 3.03, 10.589], [2.081, 8.043, 5.621], [0.166, 2.857, 7.218], [4.703, 9.292, 6.211], [2.98, 4.23, 9.809], [6.062, 10.117, 6.723], [10.09, 9.16, 5.312], [3.283, 4.152, 12.91], [6.029, 2.026, 8.838], [2.885, 5.654, 12.361], [9.2, 10.286, 6.087], [0.831, 9.447, 9.52], [1.47, 3.789, 9.407], [0.92, 9.948, 11.058], [9.614, 5.577, 7.749], [10.167, 0.482, 11.349], [4.165, 2.986, 12.165], [9.718, 2.4, 9.637], [6.267, 6.156, 8.278], [5.979, 0.334, 14.676], [4.55, 5.86, 6.368], [2.408, 0.016, 11.333], [10.116, 6.56, 5.381], [7.469, 5.895, 6.062], [5.995, 3.833, 6.839], [8.076, 2.392, 7.296], [6.242, 0.558, 9.53], [4.475, 9.242, 12.448], [9.087, 5.544, 6.172], [8.996, 1.441, 10.736], [3.85, 4.76, 8.539], [0.768, 8.555, 11.86], [1.312, 6.091, 12.48], [3.961, 6.71, 12.939], [0.304, 7.036, 11.6], [6.465, 2.39, 7.321], [8.27, 2.518, 11.749], [0.291, 6.588, 9.972], [7.733, 6.66, 12.193], [4.533, 2.053, 20.574], [4.751, 0.718, 22.38], [4.692, 0.488, 24.679], [8.184, 1.749, 26.258], [2.927, 7.008, 22.706], [1.19, 5.816, 22.635], [2.434, 3.671, 17.615], [6.43, 2.9, 26.687], [0.724, 3.488, 18.713], [4.185, 0.644, 19.138], [9.93, 4.335, 25.156], [1.682, 1.89, 20.654], [4.692, 5.737, 24.673], [9.937, 0.459, 26.632], [1.181, 0.493, 24.674], [4.686, 6.997, 26.255], [6.446, 4.821, 23.121], [7.239, 4.5, 20.79], [9.94, 8.15, 26.685], [8.188, 8.465, 24.872], [4.689, 8.464, 24.866], [6.57, 1.658, 22.236], [3.229, 4.186, 19.4], [4.685, 1.75, 26.258], [9.962, 9.854, 23.058], [5.002, 6.274, 22.631], [1.177, 6.263, 18.202], [3.168, 3.472, 21.342], [1.321, 4.541, 21.049], [1.182, 1.75, 26.257], [6.9, 7.14, 22.144], [1.181, 3.217, 24.865], [1.183, 7.0, 26.252], [1.056, 9.582, 21.102], [9.95, 1.471, 21.712], [7.99, 0.379, 22.559], [6.441, 0.459, 26.63], [4.684, 3.211, 24.863], [2.934, 5.708, 26.617], [9.937, 9.587, 25.158], [8.18, 5.743, 24.674], [2.933, 4.33, 25.153], [8.182, 3.216, 24.867], [1.176, 5.74, 24.672], [8.06, 8.393, 18.794], [9.133, 6.43, 20.678], [4.821, 8.022, 21.406], [0.097, 5.422, 19.658], [9.945, 1.066, 19.023], [2.934, 8.147, 26.683], [5.831, 8.547, 17.013], [1.367, 0.538, 22.496], [9.94, 4.548, 23.045], [6.435, 5.708, 26.631], [4.544, 5.178, 21.045], [6.434, 8.149, 26.688], [2.801, 8.396, 21.262], [6.44, 9.583, 25.161], [8.192, 0.492, 24.676], [9.948, 8.337, 21.51], [8.275, 5.632, 22.515], [6.433, 4.334, 25.157], [2.268, 7.877, 16.287], [9.932, 2.901, 26.685], [2.934, 0.458, 26.625], [8.186, 6.997, 26.259], [2.933, 2.899, 26.683], [2.88, 4.503, 23.069], [9.944, 7.102, 23.012], [1.186, 8.467, 24.861], [9.931, 5.709, 26.627], [2.937, 9.583, 25.158], [3.162, 1.925, 17.944], [4.375, 5.751, 19.022], [1.556, 3.536, 15.766], [8.363, 9.332, 16.171], [7.901, 6.674, 16.557], [5.006, 10.018, 15.765], [6.52, 8.335, 20.474], [7.465, 4.031, 19.158], [10.487, 2.211, 20.081], [9.742, 3.482, 14.072], [3.204, 7.246, 19.345], [3.749, 5.326, 17.328], [3.424, 10.406, 15.399], [1.883, 8.039, 17.904], [3.605, 10.28, 20.856], [4.975, 8.299, 14.824], [8.196, 9.358, 21.138], [2.861, 9.475, 18.387], [6.332, 9.803, 23.036], [1.057, 7.091, 20.877], [0.962, 1.332, 14.021], [5.838, 9.896, 19.787], [9.875, 1.778, 16.24], [5.979, 6.912, 19.313], [7.538, 2.361, 18.97], [7.559, 8.218, 17.135], [3.046, 1.829, 22.727], [0.35, 8.72, 18.046], [0.264, 2.515, 15.011], [2.85, 9.702, 23.058], [5.975, 4.458, 18.37], [5.246, 0.39, 17.274], [9.447, 3.603, 20.381], [8.778, 4.88, 18.374]]}, "structure_after_r2SCAN": {"cell_angstrom": [10.5, 10.5, 32.0], "elements": "O O Si O O O O Si Si O O Si O O O Si O O Si Si Si O O Si O O O Si O O Si Si O O O O O Si Si O O O Si Si O O Si O O Si O O O O O O O O O Si O Si Si O O O O Si Si O O Si O Hf O Hf O Hf Hf O O Hf Hf O O O O Hf O O O O O O O Hf O Hf O Hf O Hf O O Hf O O Hf O O O Hf O Hf O O O O O Hf O O O Hf O O O O Hf Hf O Hf Hf Hf O O O Hf O O O O O Hf O Nb O O O Tc Nb Tc Tc O O O O Tc O O O O O O O O O O O Tc O O Tc O O O O O", "tags": "0111010001010011100100100000110011000100101011101110101000011010111101111122111211212222112221121111121221112222222211111211121212211212222112221111111111111111111111111111111111", "positions_angstrom": [[2.293, 9.936, 7.287], [7.78, 0.544, 10.137], [5.004, 7.898, 13.346], [3.045, 5.541, 10.72], [10.026, 10.475, 7.493], [9.298, 6.97, 12.204], [7.614, 9.796, 6.184], [3.198, 8.731, 6.693], [0.568, 2.601, 8.76], [4.014, 1.453, 12.677], [9.346, 1.275, 5.396], [4.009, 0.068, 11.814], [1.461, 1.271, 8.768], [9.196, 4.045, 5.527], [5.747, 3.299, 12.206], [6.908, 5.734, 9.644], [6.585, 7.5, 12.935], [6.15, 9.936, 8.339], [1.002, 10.329, 8.187], [7.21, 3.704, 11.748], [3.392, 6.002, 7.569], [3.493, 7.612, 7.846], [7.625, 5.055, 12.509], [0.441, 7.893, 5.893], [5.853, 1.203, 6.378], [0.282, 7.858, 7.534], [1.754, 5.787, 7.636], [6.083, 5.442, 6.835], [7.311, 6.891, 10.593], [5.088, 0.295, 10.592], [0.398, 6.431, 8.345], [9.341, 2.633, 6.316], [7.039, 4.255, 10.123], [3.713, 3.007, 10.571], [2.081, 8.043, 5.621], [0.166, 2.857, 7.218], [4.703, 9.292, 6.211], [2.98, 4.215, 9.81], [6.062, 10.117, 6.723], [10.09, 9.16, 5.312], [3.286, 4.138, 12.884], [6.029, 2.026, 8.838], [2.906, 5.649, 12.349], [9.2, 10.286, 6.087], [0.842, 9.448, 9.513], [1.475, 3.788, 9.381], [0.955, 9.946, 11.065], [9.614, 5.577, 7.749], [10.205, 0.5, 11.302], [4.159, 2.964, 12.156], [9.711, 2.414, 9.618], [6.267, 6.156, 8.278], [6.288, -0.006, 15.036], [4.55, 5.86, 6.368], [2.487, -0.08, 11.271], [10.116, 6.56, 5.381], [7.469, 5.895, 6.062], [5.995, 3.833, 6.839], [8.076, 2.392, 7.296], [6.258, 0.557, 9.541], [4.54, 9.238, 12.535], [9.087, 5.544, 6.172], [9.015, 1.447, 10.73], [3.85, 4.76, 8.539], [0.736, 8.559, 11.846], [1.346, 6.114, 12.462], [4.023, 6.689, 12.832], [0.312, 7.029, 11.607], [6.465, 2.39, 7.321], [8.273, 2.507, 11.741], [0.295, 6.588, 9.962], [7.73, 6.648, 12.23], [4.468, 1.256, 20.865], [4.543, -0.11, 22.653], [4.542, -0.359, 24.939], [8.034, 0.903, 26.518], [2.803, 6.184, 22.97], [1.062, 4.936, 22.879], [2.441, 2.874, 17.772], [6.28, 2.054, 26.947], [0.679, 2.906, 18.726], [4.144, -0.117, 19.401], [9.78, 3.489, 25.416], [1.816, 1.208, 20.398], [4.542, 4.891, 24.934], [9.787, -0.388, 26.892], [1.031, -0.354, 24.935], [4.536, 6.15, 26.515], [6.295, 3.977, 23.363], [7.21, 3.636, 21.038], [9.79, 7.304, 26.945], [8.038, 7.619, 25.132], [4.539, 7.618, 25.127], [6.407, 0.778, 22.533], [3.144, 3.434, 19.575], [4.535, 0.903, 26.518], [9.781, 9.089, 23.282], [4.883, 5.439, 22.893], [0.95, 5.801, 18.412], [3.081, 2.695, 21.51], [1.174, 3.666, 21.245], [1.032, 0.904, 26.517], [6.781, 6.283, 22.373], [1.031, 2.37, 25.126], [1.033, 6.154, 26.512], [0.956, 8.733, 21.407], [10.196, 0.833, 21.89], [7.757, -0.552, 22.84], [6.291, -0.387, 26.89], [4.534, 2.365, 25.123], [2.784, 4.861, 26.878], [9.787, 8.741, 25.419], [8.03, 4.896, 24.935], [2.783, 3.484, 25.413], [8.032, 2.369, 25.128], [1.026, 4.894, 24.932], [8.094, 7.455, 18.884], [9.04, 5.617, 20.932], [4.717, 7.186, 21.642], [0.016, 4.701, 19.824], [9.962, 0.403, 19.189], [2.784, 7.301, 26.944], [5.962, 8.104, 17.081], [1.191, -0.348, 22.852], [9.811, 3.712, 23.283], [6.285, 4.861, 26.891], [4.422, 4.414, 21.253], [6.284, 7.303, 26.949], [2.696, 7.554, 21.52], [6.29, 8.736, 25.421], [8.042, -0.354, 24.937], [9.83, 7.477, 21.767], [8.138, 4.781, 22.758], [6.283, 3.488, 25.418], [2.092, 7.267, 16.442], [9.782, 2.055, 26.945], [2.784, -0.388, 26.886], [8.036, 6.151, 26.519], [2.783, 2.053, 26.943], [2.756, 3.662, 23.29], [9.824, 6.283, 23.279], [1.036, 7.621, 25.121], [9.781, 4.862, 26.888], [2.787, 8.737, 25.418], [3.216, 1.16, 18.102], [4.253, 5.03, 19.233], [1.749, 2.791, 15.773], [8.662, 8.214, 16.258], [7.51, 5.788, 16.669], [5.219, 9.699, 16.05], [6.385, 7.5, 20.706], [7.384, 3.264, 19.364], [10.574, 1.523, 20.246], [10.608, 3.466, 13.513], [3.069, 6.536, 19.565], [3.638, 4.63, 17.534], [3.675, 10.219, 15.661], [1.815, 7.45, 18.083], [3.544, 9.432, 21.079], [4.943, 8.088, 14.895], [8.068, 8.489, 21.356], [3.015, 8.754, 18.47], [6.158, 8.907, 23.278], [0.953, 6.228, 21.143], [1.225, 0.936, 13.666], [5.784, 9.074, 19.99], [9.688, 1.636, 15.379], [5.868, 6.175, 19.441], [7.503, 1.619, 19.045], [7.582, 7.376, 17.237], [2.77, 1.004, 22.838], [0.424, 8.352, 18.291], [0.555, 2.208, 14.582], [2.783, 8.903, 23.314], [5.844, 3.676, 18.662], [5.43, -0.054, 17.609], [9.408, 2.84, 20.422], [8.614, 4.245, 18.598]]}, "run_times": ["melt and quench of 2 cells with the learned potential PET-MAD, 64 runs (178 atoms): 2,289 to 5,426 s each on 4 vCPUs (AMD EPYC, Intel Xeon).", "r²SCAN relaxation, 127 runs (178 atoms): 216 to 880 s each on 16 vCPUs (AMD EPYC, Intel Xeon).", "HSE06 single point, 4 runs (178 atoms): 954 to 1,669 s each on 16 vCPUs (AMD EPYC, Intel Xeon)."]}